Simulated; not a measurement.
{"formula": "InAl7N8", "space_group": "Cm", "property": "a dopant's or impurity's charge states, levels and formation energy", "of": {"defect": "interstitial Au"}, "series": ["Guests between the atoms in InAl7N8 (Cm)", "Au between the atoms in different crystals"], "results": {"r²SCAN": {"method": {"name": "r²SCAN supercell at one k-point, searched from several starting structures in PBEsol, with more supplied afterwards, corrected for its size, and set against HSE06's band edges, with the energies of the states that are stable or nearly so from a larger supercell of 128 atoms", "program": "VASP 6.6.1 for the supercells and the alignment of the band edges, and our DFT code for the host's permittivities, gap in HSE06 and competing phases, with our own scripts for the search, the relaxations and the size correction", "known_error": "As it's run here, against 10 measured levels of interstitials (all in Si or Ge), this method was 0.08 eV off on average, or 7% of the gap (18% at worst), where guessing mid-gap is 27% off. Any that it didn't find in the gap (2) count as at its edge. That passed our mark. As it's run here, against 33 measured levels of 4d and 5d metals on a site (21 in Si or Ge), this method was 0.18 eV off on average, or 14% of the gap (35% at worst), and mostly too high, where guessing mid-gap is 26% off. Any that it didn't find in the gap (5) count as at its edge. That passed our mark. The tests of the method as it's run here weren't blind: the calculation, and our rules for which values count, were refined after results on those cases had been seen, though nothing was fitted to them. Formation energies were checked only for 8 interstitial 3d metals in Si, and were 0.43 eV (16%) from measured ones on average, and mostly too low.", "formation_energies": "They are VASP's, all lowered by 0.03 eV, which is our DFT code's difference from it on single points at a charge of +1, each with its own elements. That is because VASP's PAW files here are lighter."}, "values": {"host_band_gap_in_HSE06_eV": 4.53, "stable_charges": [1, 0], "further_charges_may_be_stable": true, "transition_levels": [{"charges": "+1/0", "above_valence_band_eV": null, "below_conduction_band_eV": null}], "formation_energy_with_fermi_level_at_valence_band_top_eV": {"+4": 5.38, "+3": 5.02, "+2": 4.86, "+1": 4.84, "0": null, "-1": 13.05, "-2": 17.92}, "formation_energy_with_fermi_level_in_mid_gap_eV": 7.1, "growth_for_these_energies": {"chemical_potentials_from_elements_at_0_K_eV": {"Au": -0.94}, "in_equilibrium_with": ["the phases into which the crystal would decompose, in its place", "elemental In", "solid InN from the Materials Project", "solid AuIn₂ from the Materials Project"]}, "unpaired_electrons": {"+1": 0, "0": 1}}, "bader_charges": {"method": "Bader's partition of r²SCAN's density in our DFT code, on VASP's structures and spins, in units of e. They are usually much smaller than formal charges.", "by_the_cell's_charge": {"+1": {"guest": -0.26, "nearest_neighbours": [{"element": "Al", "count": 2, "mean_charge": 2.48, "in_the_perfect_crystal": 2.5}, {"element": "N", "count": 2, "mean_charge": -2.04, "in_the_perfect_crystal": -2.49}]}}}, "second_code": {"method": "Our DFT code repeated the stable states in r²SCAN as single points on VASP's structures and spins, with its own PAW files and its own energies of the elements. It then searched each for a lower electronic state, with the spin free and the atoms held. The structures, the band edges, any change in a larger supercell and any hydrogen-like estimate are taken from the first calculation, so those aren't checked. For a localised carrier only the closed shell at its structure was repeated, since its energy is taken from that.", "formation_energy_from_the_elements_in_mid_gap": {"VASP_eV": 6.19, "dft_eV": 6.16, "difference_as_percent": -0.4}, "search_by_charge": {"+1": "It found no state more than 0.05 eV lower."}}}, "HSE06": {"method": {"name": "HSE06 supercell at one k-point, with the atoms relaxed from where r²SCAN left them after a search in PBEsol, and from the structures that were supplied afterwards, and corrected for its size, with r²SCAN's changes of energy in a larger supercell of 128 atoms", "program": "Our DFT code, after the semilocal runs in VASP 6.6.1, with our own scripts for the search, the relaxations and the size correction", "known_error": "As it's run here, against 9 measured levels of interstitials (all in Si or Ge), this method was 0.13 eV off on average, or 12% of the gap (28% at worst), where guessing mid-gap is 26% off. Any that it didn't find in the gap (2) count as at its edge. That missed our pass mark, since it lacked over a fifth of the levels. It gave no value for 1 more. As it's run here, against 33 measured levels of 4d and 5d metals on a site (21 in Si or Ge), this method was 0.12 eV off on average, or 10% of the gap (32% at worst), and mostly too high, where guessing mid-gap is 26% off. Any that it didn't find in the gap (6) count as at its edge. That passed our mark. The tests of the method as it's run here weren't blind: the calculation, and our rules for which values count, were refined after results on those cases had been seen, though nothing was fitted to them."}, "values": {"host_band_gap_eV": 4.54, "stable_charges": [1, -1], "further_charges_may_be_stable": true, "transition_levels": [{"charges": "+1/-1", "above_valence_band_eV": 4.1, "below_conduction_band_eV": 0.44}]}}, "DD-RSH-CAM": {"method": {"name": "DD-RSH-CAM supercell at one k-point, with the atoms relaxed from where r²SCAN left them after a search in PBEsol, and from the structures that were supplied afterwards, and corrected for its size, with r²SCAN's changes of energy in a larger supercell of 128 atoms", "program": "Our DFT code, after the semilocal runs in VASP 6.6.1, with our own scripts for the search, the relaxations and the size correction", "known_error": "As it's run here, against 9 measured levels of interstitials (all in Si or Ge), this method was 0.23 eV off on average, or 20% of the gap (54% at worst), and mostly too high, where guessing mid-gap is 26% off. Any that it didn't find in the gap (2) count as at its edge. That missed our pass mark, since it lacked over a fifth of the levels. It gave no value for 1 more. As it's run here, against 31 measured levels of 4d and 5d metals on a site (21 in Si or Ge), this method was 0.17 eV off on average, or 13% of the gap (32% at worst), and mostly too high, where guessing mid-gap is 25% off. Any that it didn't find in the gap (6) count as at its edge. That passed our mark. It gave no value for 2 more. The tests of the method as it's run here weren't blind: the calculation, and our rules for which values count, were refined after results on those cases had been seen, though nothing was fitted to them."}, "values": {"host_band_gap_eV": 5.22, "stable_charges": [4, 2, 1, -1], "further_charges_may_be_stable": true, "transition_levels": [{"charges": "+4/+2", "above_valence_band_eV": 0.17, "below_conduction_band_eV": 5.04}, {"charges": "+2/+1", "above_valence_band_eV": 0.22, "below_conduction_band_eV": 4.99}, {"charges": "+1/-1", "above_valence_band_eV": 4.68, "below_conduction_band_eV": 0.54}]}}}, "formation_energy_from_the_elements_in_mid_gap": {"about": "The guest comes from its element at 0 K, and any atom that it replaces returns to its own, so no compound limits their chemical potentials. The Fermi level is in the middle of HSE06's gap, and each method has its own lowest charge there. The elements have r²SCAN's structures and magnetic orders in each method, but for weak moments and moves worth under 0.05 eV, and any change that r²SCAN found in a larger supercell is added in each. Unless it's noted otherwise, the r²SCAN and rev-vdW-DF2 values are VASP's, shifted by our DFT code's difference from it on single points in r²SCAN. The HSE06 value comes from the same code and supercells as its levels, with no dispersion forces. The rev-vdW-DF2 value comes from single points in VASP on r²SCAN's structures and spins, at each charge within 0.5 eV of the lowest in r²SCAN. HSE06's and rev-vdW-DF2's formation energies haven't been checked against measurements.", "r²SCAN": {"program": "VASP, shifted towards our DFT code", "charge": 1, "energy_eV": 6.16}, "HSE06": {"program": "our DFT code", "charge": 1, "energy_eV": 6.21, "by_charge_with_fermi_level_at_valence_band_top_eV": {"+1": 3.94, "−1": 12.13}}, "rev-vdW-DF2": {"program": "VASP, shifted towards our DFT code", "charge": 1, "energy_eV": 6.29}, "agreement": {"on_the_sign": "they agree", "spread_eV": 0.13, "spread_as_percent_of_the_mean_size": 2}}, "explaining_quantities": {"about": "These are for the first supercell, and the charges that came out stable, except those whose energy is only an estimate. Each functional relaxes from the last one's structure, and stops once it's predicted to gain under 8 meV more (16 in r²SCAN, after its first step), so distances may be a few hundredths of an Å off its own minimum, or still the last one's. One k-point can split bonds that should be equal, by as much as 6% for a soft centre in a narrow gap, and so a splitting of that size doesn't show a real distortion. A guest's move off its site may be false too. Orbitals are Kohn–Sham ones at the supercell's one k-point, which misses the band edges, and count from that functional's own valence-band top with no correction for the cell's charge, so they aren't transition levels. The nearest atoms needn't all be bonded.", "host_band_edges_on_r²SCAN's_structure_with_the_mean_potentials_aligned": {"r²SCAN": {"valence_band_top_eV": 0.0, "conduction_band_bottom_eV": 3.81}, "HSE06": {"valence_band_top_eV": -0.63, "conduction_band_bottom_eV": 3.9}}, "host_static_permittivity_in_r²SCAN_principal_values": [8.3, 8.3, 9.5], "r²SCAN": {"moments_and_shares": "within VASP's atomic spheres", "by_charge": {"+1": {"nearest_atoms_Å": {"N": [2.0, 2.05], "Al": [2.24, 2.42]}, "largest_move_of_a_host_atom_Å": 1.23, "the_cell's_moment_μB": 0, "highest_filled_orbital": {"eV": -0.18, "percent_on_the_guest": 12}, "lowest_empty_orbital": {"eV": 4.03, "percent_on_the_guest": 32}}, "0": {"is_settled": false, "nearest_atoms_Å": {"N": [2.09, 2.21], "Al": [2.22, 2.49]}, "largest_move_of_a_host_atom_Å": 1.31, "percent_of_the_trapped_carrier_on_the_guest": 36}}}, "HSE06": {"moments_and_shares": "Hirshfeld's and Voronoi's, in our DFT code", "by_charge": {"+1": {"nearest_atoms_Å": {"N": [1.99, 2.03], "Al": [2.26, 2.43]}, "largest_move_of_a_host_atom_Å": 1.24, "the_cell's_moment_μB": 0, "highest_filled_orbital": {"eV": -0.15, "percent_on_the_guest": 12}, "lowest_empty_orbital": {"eV": 4.94, "percent_on_the_guest": 18}}, "-1": {"nearest_atoms_Å": {"N": [2.06], "Al": [2.23, 2.43, 2.44]}, "largest_move_of_a_host_atom_Å": 1.07, "the_cell's_moment_μB": 0, "highest_filled_orbital": {"eV": 2.96, "percent_on_the_guest": 22}, "lowest_empty_orbital": {"eV": 5.41, "percent_on_the_guest": 6}}}}, "DD-RSH-CAM": {"moments_and_shares": "Hirshfeld's and Voronoi's, in our DFT code", "by_charge": {"+4": {"nearest_atoms_Å": {"N": [2.11, 2.14, 2.18, 2.27, 2.49, 2.57]}, "largest_move_of_a_host_atom_Å": 1.01, "the_cell's_moment_μB": 1, "moment_on_the_guest_μB": 0.11, "highest_filled_orbital": {"eV": -0.08, "percent_on_the_guest": 14}, "lowest_empty_orbital": {"eV": 3.01}}, "+2": {"nearest_atoms_Å": {"N": [1.98, 2.06, 2.51], "Al": [2.44]}, "largest_move_of_a_host_atom_Å": 1.73, "the_cell's_moment_μB": 1, "moment_on_the_guest_μB": 0.33, "highest_filled_orbital": {"eV": 0.18, "percent_on_the_guest": 25}, "lowest_empty_orbital": {"eV": 2.29, "percent_on_the_guest": 32}}, "+1": {"nearest_atoms_Å": {"N": [1.99, 2.03], "Al": [2.26, 2.42]}, "largest_move_of_a_host_atom_Å": 1.24, "the_cell's_moment_μB": 0, "highest_filled_orbital": {"eV": -0.13, "percent_on_the_guest": 14}, "lowest_empty_orbital": {"eV": 5.82, "percent_on_the_guest": 14}}, "-1": {"nearest_atoms_Å": {"N": [2.06], "Al": [2.23, 2.43, 2.45]}, "largest_move_of_a_host_atom_Å": 1.07, "the_cell's_moment_μB": 0, "highest_filled_orbital": {"eV": 3.17, "percent_on_the_guest": 22}, "lowest_empty_orbital": {"eV": 6.21, "percent_on_the_guest": 4}}}}}, "structure": {"host": {"relaxed_in": "r²SCAN", "relaxed_by": "our DFT code", "cell": {"a": 10.17, "b": 6.315, "c": 7.464, "beta": 132.77}, "sites": [["In", "2a", 0, 0, 0], ["Al", "2a", 0.0872, 0, 0.6678], ["Al", "2a", 0.5008, 0, 0.0076], ["Al", "2a", 0.5767, 0, 0.6676], ["Al", "4b", 0.2497, 0.2528, 0.5039], ["Al", "4b", 0.3373, 0.2498, 0.1753], ["N", "2a", 0.2086, 0, 0.0022], ["N", "2a", 0.277, 0, 0.6695], ["N", "2a", 0.6919, 0, 0.0059], ["N", "2a", 0.7506, 0, 0.6437], ["N", "4b", 0.0273, 0.2674, 0.1858], ["N", "4b", 0.439, 0.2528, 0.5054]], "starting_structure": "an ordered model of a disordered alloy, made by putting other elements into a structure from the Materials Project or the Crystallography Open Database and relaxing it with the learned potential PET-OMat"}, "defect_in_r²SCAN": {"supercell_vectors_Å": [[-5.07, 6.315, 5.478], [5.07, 6.315, -5.478], [-5.1, 6.315, -5.481]], "the_16_nearest_atoms_from_the_guest_by_charge_Å": {"+1": [["N", 1.86, 0.0, 0.76], ["N", -1.46, 0.0, -1.44], ["Al", -1.82, 0.0, 1.31], ["Al", 2.03, 0.0, -1.31], ["Al", -0.74, 1.63, -2.12], ["Al", -0.74, -1.63, -2.12], ["N", 1.23, 1.59, -2.07], ["N", 1.24, -1.59, -2.07], ["N", -1.64, -1.66, 1.92], ["N", -1.64, 1.66, 1.92], ["Al", 1.99, 1.62, 1.7], ["Al", 1.99, -1.62, 1.7], ["In", -0.69, -3.06, 0.7], ["In", -0.69, 3.06, 0.71], ["N", 1.42, 3.11, 0.73], ["N", 1.42, -3.11, 0.73]], "0, not settled": [["N", 2.02, 0.1, 0.55], ["N", -1.39, 0.1, -1.71], ["Al", -1.8, 0.06, 1.3], ["Al", 2.03, 0.1, -1.43], ["Al", -0.69, -1.53, -2.26], ["Al", -0.69, 1.71, -2.27], ["Al", 2.03, -1.5, 1.54], ["N", 1.27, -1.51, -2.22], ["In", -0.67, -2.88, 0.58], ["N", -1.72, -1.66, 1.89], ["N", -1.67, 1.78, 1.84], ["Al", 2.04, 1.69, 1.54], ["N", 1.27, 1.7, -2.22], ["In", -0.67, 3.08, 0.57], ["N", 1.45, -3.01, 0.59], ["Al", -3.21, 0.09, -1.35]]}}}, "notes": {"on all the methods": ["Charges from +5 to −3 were calculated, in a supercell of 64 atoms whose images lie 9.8 Å apart. There, at one mean-value k-point, away from Γ, VASP relaxed 247 defect structures with PBEsol, and then, with r²SCAN, the best at each charge that the defect held. A relaxation stops, often at its first step in the second functional, once it is predicted to gain under 4 meV more in the first or 8 meV in the second (16 after its first step), and that gain is counted. One that runs out of steps may have up to 50 meV left. The size correction (after Kumagai and Oba) uses a static permittivity of 8.3 to 9.5 by axis. Of the structures in PBEsol, 96 began from random places, at charges of +1, 0, −1 and −2, and one of these came to no usable end. An earlier best structure at each such charge was also relaxed further in PBEsol, towards a tolerance of 0.2 meV. Where PBEsol left other forms near the best there, the lowest few were relaxed in r²SCAN too. Last, 18 in PBEsol began from the best structure of a nearby charge. That stage found no clearly lower state that is counted. Since the first supercell's size can decide between close structures, two more of them, at a charge of −1, were relaxed in r²SCAN in a larger one too. No clearly lower state came of that. After all that, three more structures were supplied, since other runs of ours suggested a lower state or a further stable charge. At +4, +3 and +2 there were three that we had reached by relaxations, at this charge or others, from a structure that our searches by DFT had found for another guest in this crystal. Each was relaxed in r²SCAN in the first supercell and, if it was sound there, in the larger one, which decides. That lowered r²SCAN's own state by 0.42 eV at +3 and 0.90 eV at +2. At +4 it came to no usable end in r²SCAN. Each form that we had reached so was also tried in PBEsol at any nearby charge where it seemed promising, and only the best were supplied.", "But for what was supplied, only its likeliest places and some random ones were calculated, so a lower one may have been missed.", "A guest that takes a host atom's site, and leaves that atom between the others, can count as this defect too, but the search often misses such forms. The values aren't compared with those of the two as separate defects, which may cost less.", "Only the nearest neighbours are listed, so longer bonds may be left out.", "Every value leaves out spin–orbit coupling, which in r²SCAN hardly changes the host's gap. It is strong in the 5d shell of Au, so any level or spin that involves that shell is less sure.", "The host was relaxed with its symmetry kept. On a coarser k-mesh that both codes took, VASP's gap with the supercell's PAW files differs from our DFT code's in HSE06 by −0.011 eV (−0.2%), and in DD-RSH-CAM by −0.041 eV (−0.8%). The conduction-band bottom is set by our DFT code's gap, so depths below it from VASP's cells would change by as much against VASP's own.", "DD-RSH-CAM's share of exact exchange comes from the electronic permittivity in r²SCAN, and wasn't made self-consistent. Fitted to the screening in the random-phase approximation on r²SCAN's bands, its inverse range is 1.43 Å⁻¹.", "The search can still miss a lower structure. In 91 settled defects of a random sample, twelve further random starting structures at each charge that they held lowered the least energy at some Fermi level by over 0.1 eV in 11, in r²SCAN's first supercell. The median of those falls was 0.4 eV (17% of the gap), and the largest 1.9 eV. Counting unstable charges too, 27 of 424 states fell by over 0.1 eV. This record's search had one more round than was tested there, and how often that still misses a structure wasn't measured.", "To scale any error here, 0.1 eV is 2.2% of this crystal's gap in HSE06. The tests and other runs of ours that the methods' notes cite mostly used earlier builds of the programs."], "on r²SCAN": ["Aligned by the mean electrostatic potential, HSE06's valence-band top lies 0.63 eV below r²SCAN's, and its conduction-band bottom 0.09 eV above r²SCAN's, whose gap is 3.81 eV with the supercell's settings. Unless it is said below, a deep level stays put while those edges move, so its depth changes by that edge's shift.", "With r²SCAN, VASP also relaxed the states that are stable or nearly so in a larger supercell, of 128 atoms whose images lie 12.0 Å apart, and corrected them likewise. That changed their energies by +0.14 eV at +3, +0.09 eV at +2, +0.21 eV at +1, +0.39 eV at 0 with the electron trapped and +0.45 eV at −1. The results include those changes, while the structures are the first cell's. Any other charge takes the change of the nearest one that was repeated without a trapped carrier. Counting from the valence-band top, the first cell alone gave (+1/0) at 3.48 eV; (0/−1) unsettled at 4.50 eV. Not all of that is settled. A still larger cell might move (+1/0) and the formation energy by up to as much again, either way.", "It isn't known whether the defect can turn negative.", "At a charge of +1, it has 2 N at 2.00 to 2.05 Å and 2 Al at 2.24 to 2.42 Å, and one Al atom has moved 1.2 Å away from it. At a charge of 0 the defect has the localised electron. 36% of its orbital is on one Au, with 36% in all on three N and 6% on one Al nearby. The Au's 2 bonds to N, of 2.00 to 2.05 Å, lengthen by between 0.09 and 0.15 Å. The angle between those two bonds closes from 157° to 144°.", "At a charge of −1 it or the atoms near it can rearrange, but the best such structure that was found misses being stable by 0.04 eV where it comes nearest: it has 1 N at 2.08 Å and 3 Al at 2.22 to 2.43 Å, and one Al atom has moved 1.1 Å away from it.", "By these energies the crystal can't form from N₂ at 1000 K and 1 bar (−1.03 eV for N), so, of the growths that its competing phases allow, the one that needs the least of that gas is taken, whether or not it is the best. These energies put the crystal 45 meV per atom above its competing phases of other formulas, so it is taken as level with them, which narrows the chemical potentials' range or fixes them. From its element at 0 K, whatever else that would form, it costs 0.94 eV less.", "The following capture's numbers are only for information, and aren't settled, since the energy of one of its two charges isn't. At a charge of 0 the defect can capture a hole from the valence-band top, which frees 3.65 eV. The atoms then move, by 3.0 amu^½ Å in mass-weighted distance, and give 0.91 eV to phonons, so the emission peaks at 2.74 eV. That relaxation includes its change of −0.06 eV from the first supercell to the larger one in r²SCAN, since that cell changed the two charges' energies unequally. Of the first supercell's 0.97 eV, 0.25 eV is the correction for the cell's size, mostly for the ions' polarisation beyond it. The motion and its forces are only those within the cell. By the forces that set off that motion, the phonons' mean energy is 63 meV, and so the Huang–Rhys factor is 15. That makes the band 0.56 eV wide at half its height in the cold, and 0.62 eV at 300 K. The two states' parabolas cross 2.0 eV up, which is the classical barrier to capture without light. Any error in HSE06's gap passes into these energies.", "At a charge of −3 at least one starting structure didn't settle, or moved atoms too far out for this cell, and is left out. Where Au has a partly filled d or f shell, its levels are less sure, since r²SCAN misplaces such a shell.", "At a charge of 0 the electron is loosely trapped. In our tests such ones came out up to 1.1 eV deeper than in HSE06, so that charge's energy and levels aren't settled.", "These numbers aren't settled, and are only for information. With the Fermi level at the valence-band top, the formation energy came out at 8.49 eV at a charge of 0. A localised carrier's energy is from an orbital of the distorted cell without it, and moves with its band edge from r²SCAN to HSE06. Counted from the valence-band top, the runs put the level (+1/0) at 3.65 eV.", "With the Fermi level at the valence-band top, the formation energy is 6.05 eV at a charge of +5 and 23.52 eV at −3. By these runs those charges are never stable, and in a larger cell the defect may not keep them.", "The size correction reaches 4.8 eV in the first supercell, so the energy at a charge of +4, +3 and +2 is less sure. HSE06 often makes so wide a gap too narrow, by a few tenths of an eV or, in the widest, by over 2 eV, so levels may lie further from one edge or both than is given, and one just inside the true gap may be missed. The edges' error also passes into the formation energies of charged states, and of those with a shallow or localised carrier.", "The chemical potentials rest on energies at 0 K in r²SCAN, by our DFT code, of the elements, the host and any competing phases, each relaxed within its symmetry and searched for lower magnetic states in small cells. Those phases were picked from lists of known and predicted crystals by earlier calculations and learned potentials' estimates, so one may have been missed. Unmeasured cells that seem to be only the host with a little of the guest weren't counted."], "on HSE06": ["Our DFT code then relaxed the perfect cell and 13 of the defect's structures in HSE06, on the same lattice. The perfect cell's atoms moved by up to 0.01 Å, which gained 0.01 eV, and the defect's structures were given the same moves beforehand. The valence-band top and the gap of 4.54 eV are HSE06's by our DFT code for the crystal's own cell, whose atoms were relaxed likewise, but on a k-mesh and with its symmetry kept. That widened the gap by 0.01 eV.", "At each structure's end our DFT code searched for a lower electronic state, with the net spin free. The atoms were held in that search, so it can miss a state that is lower only once they have moved. For the states that count it found none more than 0.03 eV lower.", "Last, this hybrid relaxed the defect straight from each supplied structure. At +3 and +2 that gave the state that counts, whose gain on relaxing is from there. At +4 that came to no usable end.", "With r²SCAN, VASP also relaxed the states that are stable or nearly so in a larger supercell, of 128 atoms whose images lie 12.0 Å apart, and corrected them likewise. That changed their energies by +0.14 eV at +3, +0.09 eV at +2, +0.21 eV at +1, +0.39 eV at 0 and +0.45 eV at −1. HSE06 wasn't run in that cell, and its energies at those charges are given the same changes. A still larger cell might move a level by up to as much again, either way. Any other charge takes the change of the nearest one that was repeated without a trapped carrier. Where its own electron is spread and not trapped, that state takes the change of the one without it.", "As the Fermi level rises through the gap, the defect's charge goes from +1 to −1. (+1/−1) lies 4.10 eV above the valence-band top and 0.44 eV below the conduction-band bottom. It takes more than one electron at once, but there the charge 0 lies 0.05 eV higher, so near that a negative U isn't shown.", "Counting from the valence-band top, the study from r²SCAN's energies, in HSE06's gap of 4.53 eV on r²SCAN's structure, has (+1/0) at 3.65 eV. That study's energy at a charge of 0 isn't plain r²SCAN's, whose self-interaction tends to spread a carrier. The trapped electron's energy is taken from its orbital, as calculated in the same structure without that carrier. Not all of that study's levels are settled.", "At a charge of +1, it has 2 N at 1.99 to 2.03 Å and 1 Al at 2.26 Å, and one Al atom has moved 1.2 Å away from it. At a charge of −1, it has 1 N at 2.06 Å and 3 Al at 2.23 to 2.44 Å, and one Al atom has moved 1.1 Å away from it.", "At a charge of +3 it can rearrange, but the best such structure that was found misses being stable by 0.57 eV where it comes nearest: it has 2 N at 1.96 to 2.04 Å, and one Al atom has moved 1.8 Å away from it.", "The defect's own relaxation in HSE06 gained 0.06 eV at +5, 0.13 eV at +4, 0.04 eV at +3, 0.02 eV at +2, 0.02 eV at +1, 0.01 eV at 0, 0.02 eV at −1, 0.02 eV at −2 and 0.01 eV at −3. With self-interaction taken out, the study in r²SCAN traps an electron 0.88 eV from the conduction-band bottom, at a charge of 0. Methods can differ by half an eV or more on such a carrier, even on one structure.", "The following capture's numbers are only for information, and aren't settled, since one of its two states isn't counted as stable. At a charge of −1 the defect can capture a hole from the valence-band top, which frees 4.04 eV. The atoms then move, by 10.2 amu^½ Å in mass-weighted distance, and give 0.89 eV to phonons, so the emission peaks at 3.15 eV. Of that relaxation, 0.22 eV is the correction for the cell's size, mostly for the ions' polarisation beyond it. The motion and its forces are only those within the cell. Any error in HSE06's gap passes into these energies. So this capture's relaxation probably includes a step from one well to another, which one pair of parabolas doesn't describe, and no phonon energy, Huang–Rhys factor, barrier or width is given. This capture is at the level (0/−1), 4.04 eV above the valence-band top and 0.50 eV below the conduction-band bottom. That isn't among the levels above, since the state at a charge of 0 misses being stable by 0.05 eV where it comes nearest. In that state, with one unpaired electron and 51% of the atoms' spin on one Au, one N and one Al, it has 2 N at 2.08 to 2.17 Å and 2 Al at 2.23 to 2.48 Å, and one Al atom has moved 1.3 Å away from it.", "At a charge of −3 at least one starting structure didn't settle, or moved atoms too far out for this cell, and is left out. Where Au has a partly filled d or f shell, its levels are less sure, since its starting structures and spins come mostly from semilocal functionals, and a hybrid too can misplace such a shell.", "No starting structure in the search itself put a second electron into the first one's distortion, so a state with two may lie lower than any here, which would deepen its level or add one.", "HSE06 often makes so wide a gap too narrow, by a few tenths of an eV or, in the widest, by over 2 eV, so levels may lie further from one edge or both than is given, and one just inside the true gap may be missed."], "on DD-RSH-CAM": ["Our DFT code then relaxed the perfect cell and 14 of the defect's structures in DD-RSH-CAM, on the same lattice. The perfect cell's atoms moved by up to 0.01 Å, which gained 0.01 eV, and the defect's structures were given the same moves beforehand. The valence-band top and the gap of 5.22 eV are DD-RSH-CAM's by our DFT code for the crystal's own cell, whose atoms were relaxed likewise, but on a k-mesh and with its symmetry kept. That widened the gap by 0.01 eV. DD-RSH-CAM's share of exact exchange falls from 100% at short range to 22% at long range, which is the inverse of the crystal's electronic permittivity, and is half way between at 0.3 Å.", "At each structure's end our DFT code searched for a lower electronic state, with the net spin free. The atoms were held in that search, so it can miss a state that is lower only once they have moved. For the states that count it found none more than 0.03 eV lower.", "Last, this hybrid relaxed the defect straight from each supplied structure. At +3 and +2 that gave the state that counts, whose gain on relaxing is from there. At +4 that gave no clearly lower state that is counted.", "With r²SCAN, VASP also relaxed the states that are stable or nearly so in a larger supercell, of 128 atoms whose images lie 12.0 Å apart, and corrected them likewise. That changed their energies by +0.14 eV at +3, +0.09 eV at +2, +0.21 eV at +1, +0.39 eV at 0 and +0.45 eV at −1. DD-RSH-CAM wasn't run in that cell, and its energies at those charges are given the same changes. A still larger cell might move a level by up to as much again, either way. Any other charge takes the change of the nearest one that was repeated without a trapped carrier. Where its own electron is spread and not trapped, that state takes the change of the one without it.", "As the Fermi level rises through the gap, the defect's charge goes from +4 to +2, then +1, then −1. (+4/+2) lies 0.17 eV above the valence-band top and 5.04 eV below the conduction-band bottom. It takes more than one electron at once (negative U), and there the charge +3 lies 0.25 eV higher. (+2/+1) lies 0.22 eV above the valence-band top and 4.99 eV below the conduction-band bottom. (+1/−1) lies 4.68 eV above the valence-band top and 0.54 eV below the conduction-band bottom. It takes more than one electron at once, but there the charge 0 lies 0.02 eV higher, so near that a negative U isn't shown.", "Counting from the valence-band top, the study from r²SCAN's energies, in HSE06's gap of 4.5 eV, has (+1/0) at 3.65 eV. That puts (+1/0) 0.88 eV below HSE06's conduction-band bottom. That study's energy at a charge of 0 isn't plain r²SCAN's, whose self-interaction tends to spread a carrier. The trapped electron's energy is taken from its orbital, as calculated in the same structure without that carrier. Not all of that study's levels are settled.", "At a charge of +4, with one unpaired electron and 56% of the atoms' spin on one N, it has 6 N at 2.11 to 2.57 Å, and 3 Al atoms have moved 1.0 Å away from it. At a charge of +2, with one unpaired electron and 54% of the atoms' spin on one Au and one N, it has 2 N at 1.98 to 2.06 Å, and one Al atom has moved 1.7 Å away from it. At a charge of +1, it has 2 N at 1.99 to 2.03 Å and 2 Al at 2.26 to 2.42 Å, and one Al atom has moved 1.2 Å away from it. At a charge of −1, it has 1 N at 2.06 Å and 3 Al at 2.23 to 2.45 Å, and one Al atom has moved 1.1 Å away from it.", "The defect's own relaxation in DD-RSH-CAM gained 0.07 eV at +5, 0.20 eV at +4, 0.05 eV at +3, 0.03 eV at +2, 0.03 eV at +1, 0.02 eV at 0, 0.02 eV at −1, 0.03 eV at −2 and 0.02 eV at −3. With self-interaction taken out, the study in r²SCAN traps an electron 0.88 eV from the conduction-band bottom, at a charge of 0. Methods can differ by half an eV or more on such a carrier, even on one structure.", "The following capture's numbers are only for information, and aren't settled, since one of its two states isn't counted as stable. At a charge of −1 the defect can capture a hole from the valence-band top, which frees 4.66 eV. The atoms then move, by 10.1 amu^½ Å in mass-weighted distance, and give 0.91 eV to phonons, so the emission peaks at 3.75 eV. Of that relaxation, 0.22 eV is the correction for the cell's size, mostly for the ions' polarisation beyond it. The motion and its forces are only those within the cell. Any error in DD-RSH-CAM's gap passes into these energies. So this capture's relaxation probably includes a step from one well to another, which one pair of parabolas doesn't describe, and no phonon energy, Huang–Rhys factor, barrier or width is given. This capture is at the level (0/−1), 4.66 eV above the valence-band top and 0.56 eV below the conduction-band bottom. That isn't among the levels above, since the state at a charge of 0 misses being stable by 0.02 eV where it comes nearest. In that state, with one unpaired electron and 52% of the atoms' spin on one Au, one N and one Al, it has 2 N at 2.09 to 2.19 Å and 2 Al at 2.23 to 2.48 Å, and one Al atom has moved 1.3 Å away from it.", "At a charge of −3 at least one starting structure didn't settle, or moved atoms too far out for this cell, and is left out. Where Au has a partly filled d or f shell, its levels are less sure, since its starting structures and spins come mostly from semilocal functionals, and a hybrid too can misplace such a shell. That near the valence-band top, and at so high a charge, (+4/+2) and (+2/+1) may not lie in the gap at all, given the error of the correction for the cell's size.", "No starting structure in the search itself put a second electron into the first one's distortion, so a state with two may lie lower than any here, which would deepen its level or add one.", "The search can miss holes that are trapped on separate anions, and the hybrid was given a further start for them only where its notes say so, on one choice of atoms. So a state with several holes may lie lower than any here, by some tenths of an eV or more, which would move or add levels on the valence band's side."]}, "run_times": ["HSE06 single point, with a search for lower states, in our DFT code, 2 runs (64 to 65 atoms): 89 to 452 s each on 8 vCPUs (AMD EPYC, Intel Xeon).", "HSE06 relaxation, with a search for lower states, in our DFT code, 12 runs (64 to 65 atoms): 68 to 1,164 s each on 8 vCPUs (AMD EPYC, Intel Xeon).", "HSE06 band edges of the host in our DFT code (16 atoms): 20 s on 16 vCPUs (AMD EPYC).", "HSE06 relaxation of the host's own cell in our DFT code (16 atoms): 82 s on 8 vCPUs (Intel Xeon).", "HSE06 band edges of the host in our DFT code (16 atoms): 69 s on 8 vCPUs (Intel Xeon).", "DD-RSH-CAM single point, with a search for lower states, in our DFT code (64 atoms): 201 s on 8 vCPUs (AMD EPYC).", "DD-RSH-CAM relaxation, with a search for lower states, in our DFT code, 12 runs (64 to 65 atoms): 85 to 1,411 s each on 8 vCPUs (AMD EPYC, Intel Xeon).", "DD-RSH-CAM band edges of the host in our DFT code (16 atoms): 29 s on 16 vCPUs (AMD EPYC).", "DD-RSH-CAM relaxation of the host's own cell in our DFT code (16 atoms): 123 s on 8 vCPUs (Intel Xeon).", "DD-RSH-CAM band edges of the host in our DFT code (16 atoms): 55 s on 8 vCPUs (Intel Xeon).", "HSE06 relaxation, with a search for lower states, in our DFT code, 3 runs (65 atoms): 20 to 39 s each on one H100.", "DD-RSH-CAM relaxation, with a search for lower states, in our DFT code, 4 runs (65 atoms): 30 to 50 s each on one H100.", "DD-RSH-CAM single point, with a search for lower states, in our DFT code (65 atoms): 23 s on one H100.", "HSE06 single point of a reference in our DFT code (1 atoms): 36 s on 8 vCPUs (AMD EPYC).", "r²SCAN single point, with a search for lower states, in our DFT code, 3 runs (64 to 65 atoms): 17 to 27 s each on 8 vCPUs (AMD EPYC).", "r²SCAN single point of a reference in our DFT code (1 atoms): 6 s on 8 vCPUs (Intel Xeon)."]}